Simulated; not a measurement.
{"formula": "Ca2MnIrO6", "space_group": "P2_1/m", "property": "magnetic ground state among collinear orders", "method": {"name": "r²SCAN+U (U = 1.7 eV on Mn)", "program": "dft", "known_error": "On oxides and halides with a U in our tests, it told rightly whether a magnet has a net moment or is an antiferromagnet in 158 of 184, missed measured ordered moments by 0.3 μB on average, and gave an order to 10 of 11 that really have none. Its competing phases and elements may have used any of our builds. Put on one zero, their energies agreed within 0.13 meV per atom in nine of ten, but about one magnetic run in fifty ended in another state."}, "notes": ["The moments are spins alone, and a site's is that within a sphere whose radius is about 0.4 of its atom's shortest bond. That holds only a third to three quarters of a 4d or 5d ion's spin.", "A label such as O1 counts that element's sites, in the structure's order.", "The values with spin–orbit coupling rest on a further run, with no atom moved and the spins started along c. All the others leave it out.", "The magnetic orders were compared without spin–orbit coupling, which is strong on Ir, and can change which is lowest."], "caution": "Some of these results are doubtful; see the notes after them.", "structure": {"cell": {"a": 5.364, "b": 7.535, "c": 5.634, "beta": 91.78}, "sites": [["Ca", "2e", 0.0202, 0.25, 0.4288], ["Ca", "2e", 0.4938, 0.25, 0.9475], ["Mn", "2a", 0, 0, 0], ["Ir", "2d", 0.5, 0, 0.5], ["O", "2e", 0.6148, 0.25, 0.544], ["O", "2e", 0.9149, 0.25, 0.0273], ["O", "4f", 0.2164, 0.0502, 0.6881], ["O", "4f", 0.3003, 0.0502, 0.2007]], "relaxed_in": "r²SCAN+U (U = 1.7 eV on Mn)", "starting_structure": "a calculated one from the Open Quantum Materials Database"}, "values": {"magnetic_order": "ferrimagnetic", "kind_of_order_is_decided_in_this_method": true, "net_moment_μB_per_formula_unit": 2.0, "magnetisation_T": 0.2, "site_moments_μB": {"Mn": 3.36, "Ir": -0.75, "O1": -0.09, "O2": -0.03, "O3": -0.21, "O4": -0.08}, "with_spin_orbit": {"sizes_of_spin_moments_μB": {"Mn": 3.35, "Ir": 0.68, "O": {"from": 0.03, "to": 0.2}}, "net_spin_moment_μB_per_formula_unit": 2.15}, "without_it_on_the_same_k_points": {"sizes_of_spin_moments_μB": {"Mn": 3.36, "Ir": 0.75, "O": {"from": 0.03, "to": 0.21}}, "net_spin_moment_μB_per_formula_unit": 2.0}, "list_of_orders": [{"order": "the ground state's order (spins opposed in none of the Mn–Mn pairs at 3.74 Å, all of the Ir–Mn pairs at 3.82 Å and all at 4.04 Å)", "energy_meV_per_magnetic_atom": -71}, {"order": "spins opposed in half of the Mn–Mn pairs at 3.74 Å, all of the Ir–Mn pairs at 3.82 Å and all at 4.04 Å", "energy_meV_per_magnetic_atom": -68}, {"order": "spins opposed in all of the Mn–Mn pairs at 3.74 Å, all of the Ir–Mn pairs at 3.82 Å and all at 4.04 Å", "energy_meV_per_magnetic_atom": -67}, {"order": "parallel spins", "energy_meV_per_magnetic_atom": 0}]}, "ground_state": {"method": "r²SCAN+U", "program": "dft", "energy_above_hull_meV_per_atom": 33}, "notes_on_the_results": {"notes": ["By their coarse meshes of k-points, the list's energies can be several meV off.", "Spins are parallel out to 3.77 Å, and opposed in all of the Ir–Mn pairs at 3.83 Å and in all at 3.95 Å. The pairs that O bridges at over 140° are Ir–O–Ir at 3.77 Å (142°), all parallel; Mn–O–Mn at 3.77 Å (151°), all parallel; and Ir–O–Mn at 3.83 Å (148°) and 3.95 Å (150°), all opposed.", "This is the lowest state found from 20 collinear starts. The list's distances and energies, per Mn or Ir atom, are from rougher runs with fewer k-points, on the structure relaxed from parallel spins. With the two compared states relaxed and with the full k-points, this state lies 84 meV per Mn or Ir atom below parallel spins. The list leaves out further states, from −55 up.", "The electrons with a U may settle in several states, and this is the lowest that a search found in this cell.", "The crystal has moments on Ir, which has no U, and in our tests on such compounds so narrow a gap in r²SCAN+U was typically a seventh of HSE06's."]}}